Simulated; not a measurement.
{"formula": "LiTlBi2O6", "space_group": "R3", "property": "Bader charges", "method": {"name": "r²SCAN, with Bader's analysis of the density", "program": "our DFT code", "known_error": "In our tests on over 100 crystals, our DFT code's and VASP's mean charges of an element differed by 0.01 e in the median, and by about 0.3 e at most, in perchlorates, where our DFT code's match a calculation with all the electrons."}, "notes": ["Sites are numbered by element in the order of the structure's list, and are given only where an element's atoms differ by 0.05 e or more.", "A Bader charge is not an oxidation state: in a salt it's usually smaller, and in an alloy it also counts how the atoms share the space.", "Our own script averages the atoms' charges, and gives any maximum of the density on a bond between two like atoms of a non-metal or metalloid to those atoms.", "The values leave out spin–orbit coupling.", "The remaining notes are on the crystal's structure and ground state.", "The gap in r²SCAN is typically 20 to 30% too narrow, by our tests."], "structure": {"cell": {"a": 5.645, "c": 15.114}, "sites": [["Li", "3a", 0, 0, 0], ["Tl", "3a", 0, 0, 0.4999], ["Bi", "3a", 0, 0, 0.2253], ["Bi", "3a", 0, 0, 0.7114], ["O", "9b", 0.0141, 0.296, 0.6197], ["O", "9b", 0.0321, 0.6917, 0.7806]], "relaxed_in": "r²SCAN", "starting_structure": "a calculated one from the Alexandria database"}, "values": {"mean_charges_e": {"Li": 0.91, "Tl": 1.56, "Bi": 2.28, "O": -1.17}, "charges_of_unlike_sites_e": {"Bi1": 2.01, "Bi2": 2.55, "O1": -1.2, "O2": -1.14}, "mean_basin_volumes_Å3": {"Li": 3.5, "Tl": 16.4, "Bi": 15.4, "O": 14.7}}, "ground_state": {"method": "r²SCAN", "program": "our DFT code", "energy_above_hull_meV_per_atom": 62, "magnetic_order": "none"}, "run_times": {"this_property": ["Our DFT code, r²SCAN single point with Bader charges (10 atoms, 320 k-points): 23 s on 4 vCPUs (Intel Xeon)."]}}